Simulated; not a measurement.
{"material": "amorphous Hf₈₅Al₁₅ oxide", "nominal_atomic_percent": {"Al": 5.13, "Hf": 29.06, "O": 65.81}, "how_its_cells_were_made": "The learned potential PET-MAD-S 1.6 cooled 6 melts of about 100 atoms (starting temperature 4300 to 4500 K) at 94 to 280 K/ps, with its pressure corrected to DFT's, to 45% of their starting temperature, and then to 300 K in a few ps. VASP, in r²SCAN+rVV10 without spin, then relaxed each glass's atoms and volume at 0 K. Springs kept the hot anions from pairing. So fast a quench leaves more disorder than a real glass has, and the composition may really crystallise or unmix.", "cell": "Number 4 of 6. One cell's values scatter about the glass's.", "atoms_in_the_cell": {"Al": 4, "Hf": 29, "O": 64}, "structure": {"method": "A learned potential's quench, last relaxed in r²SCAN+rVV10 by our DFT code.", "cubic_cell_side_angstrom": 10.594, "positions_angstrom": {"Al": [[6.72, 2.23, 7.32], [1.05, 5.49, 8.01], [8.33, 0.2, 7.7], [3.29, 8.76, 1.02]], "Hf": [[6.79, 4.19, 9.81], [8.77, 3.38, 1.4], [7.34, 6.42, 2.54], [6.86, 5.67, 6.9], [10.32, 8.54, 8.14], [7.26, 3.66, 4.49], [1.05, 10.33, 5.02], [9.7, 6.33, 10.29], [9.65, 3.09, 8.25], [10.43, 7.92, 2.42], [10.35, 5.69, 5.24], [6.31, 1.36, 1.84], [5.67, 9.48, 3.82], [2.97, 7.18, 3.24], [4.55, 4.16, 1.61], [4.32, 4.34, 5.2], [4.35, 6.34, 9.26], [1.92, 0.41, 8.24], [2.82, 7.77, 6.22], [8.39, 8.31, 5.27], [4.78, 0.7, 9.76], [8.94, 0.28, 3.23], [3.76, 3.47, 8.28], [1.33, 2.78, 5.2], [1.28, 4.61, 2.44], [3.0, 1.24, 2.12], [5.54, 9.12, 7.47], [7.66, 9.32, 0.09], [10.39, 0.65, 0.12]], "O": [[0.8, 9.84, 9.42], [0.07, 3.98, 4.05], [3.61, 10.38, 0.56], [8.56, 2.87, 9.93], [6.1, 8.96, 9.48], [10.31, 1.21, 4.35], [4.36, 8.49, 2.51], [0.24, 6.26, 1.3], [6.39, 6.06, 8.98], [6.56, 0.33, 7.53], [2.54, 4.09, 4.25], [7.11, 9.99, 2.12], [5.72, 5.85, 1.67], [10.09, 9.24, 4.09], [3.03, 1.85, 9.19], [9.17, 6.88, 3.91], [5.59, 2.47, 8.72], [8.14, 4.63, 2.92], [6.18, 5.36, 5.0], [0.44, 4.0, 6.76], [0.07, 3.63, 1.2], [0.34, 1.76, 9.01], [8.5, 1.83, 7.11], [8.21, 5.16, 0.33], [2.26, 1.11, 4.08], [0.7, 7.02, 8.95], [2.28, 8.75, 4.54], [2.67, 3.19, 1.89], [3.07, 5.62, 2.0], [6.58, 0.58, 0.01], [9.63, 7.17, 6.55], [1.46, 6.32, 6.45], [3.15, 3.07, 6.44], [4.92, 4.91, 7.21], [1.27, 0.84, 1.32], [4.67, 4.43, 10.1], [4.88, 0.61, 3.07], [1.23, 1.14, 6.52], [8.45, 7.58, 1.34], [7.52, 3.96, 7.91], [3.89, 10.27, 8.19], [5.24, 3.6, 3.46], [9.23, 9.67, 6.75], [4.74, 9.2, 5.59], [6.8, 7.78, 3.91], [8.8, 10.45, 9.37], [1.46, 9.23, 6.94], [6.01, 2.81, 5.85], [3.64, 7.55, 10.49], [10.2, 4.88, 8.95], [4.57, 2.03, 0.91], [1.79, 8.41, 1.92], [7.66, 1.99, 3.36], [2.64, 5.1, 8.7], [8.49, 4.78, 5.73], [1.05, 6.45, 3.69], [4.17, 7.57, 7.68], [9.79, 9.66, 1.45], [6.62, 3.28, 1.08], [8.87, 7.94, 9.44], [8.91, 1.35, 1.4], [3.73, 6.42, 4.95], [6.96, 7.75, 6.71], [7.56, 10.12, 4.65]]}}, "density": {"method": "The volume that VASP's r²SCAN+rVV10 gave after the learned potential's quench.", "known_error": "It was 4% from the measured density (root mean square) in 45 oxide glasses and dense films.", "g_per_cm3": 8.81}, "thermal_conductivity": {"method": "Calculated by the harmonic theory of Allen and Feldman, in r²SCAN+rVV10 without spin, by our plane-wave PAW DFT code. That relaxed the cell's atoms again at its volume, to 0.003 eV/Å, and found its force constants by perturbation theory, at 500 eV and Γ. They were interpolated to 4×4×4 wavevectors, with the long-ranged forces of the Born charges. A mode's diffusivity sums its couplings to the others by the heat flux, and we gave that sum's delta function a Gaussian's standard deviation of 1.2 meV, which is four spacings of the lower half of the modes. The modes have Bose–Einstein statistics, and the structure is frozen at every temperature. Anharmonicity, the long free paths of sound waves, any electrons' heat and a film's interfaces are left out.", "known_error": "It usually reads low, and it failed its check on films. For about 55 bulk oxide glasses at room temperature, it gave a median 0.8 of the measured value, and 0.65 to 1.1 for eight in ten. About a quarter of those were measured as diffusivities, which we multiplied by our own heat capacities. For 19 oxide and nitride films the median was 0.8 too, but that range was 0.5 to 1.6, and it predicted the changes between one laboratory's films no better than assuming none. In–Zn and In–Ga–Zn oxides read 0.45 to 0.75, and no oxide of Hf or Zr could be checked. Other temperatures are nearly unchecked, and the cold values can be much lower still, as Si₃N₄'s was at 100 K.", "at_300_k_w_per_m_k": 0.787, "along_x_y_and_z_at_300_k_w_per_m_k": [0.779, 0.814, 0.769], "by_temperature_w_per_m_k": {"100 K": 0.374, "150 K": 0.521, "200 K": 0.637, "250 K": 0.724, "300 K": 0.787, "400 K": 0.867, "500 K": 0.912, "600 K": 0.94}}, "dielectric_response": {"method": "Perturbation theory in r²SCAN+rVV10 by our DFT code, on a shifted 2×2×2 mesh, with the ions' part from the harmonic modes at Γ. One soft mode can dominate that part in a cell.", "known_error": "These weren't themselves checked against measurements. In 356 oxide cells both constants were a median 2% above those of a method in VASP, whose static constant erred by about 25% against measured oxides. That one was 1.6 to 1.8 times too high for five of nine films with much La or Zr, and only 0.4 to 0.6 of the four highest measured constants, those of Nb₂O₅, SrTa₂O₆, LaLuO₃ and a bismuth borate.", "electronic_dielectric_constant": 4.17, "static_dielectric_constant": 18.6, "mean_born_charges_e": {"Al": 3.01, "Hf": 4.94, "O": -2.43}}, "notes_on_the_results": {"remarks": ["1 of the 6 melts showed Bragg peaks at first, and ended amorphous only when cooled again, faster."]}, "run_times": ["r²SCAN+rVV10 relaxation, perturbation theory with a field and Allen–Feldman sums in our DFT code (97 atoms): 786 s on 16 vCPUs (AMD EPYC)."]}